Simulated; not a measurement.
{"formula": "Gd3Co4Sn13", "space_group": "Pm-3n", "property": "relaxed structure and formation energy", "method": {"name": "r²SCAN", "program": "dft", "known_error": "On alloys and other crystals with few anions or none in our tests, it missed measured formation enthalpies by 0.05 eV per atom and volumes by 1.5% on average. Its competing phases and elements may have used any of our builds. Put on one zero, their energies agreed within 0.13 meV per atom in nine of ten, but about one magnetic run in fifty ended in another state."}, "notes": ["A learned potential took the relaxation's first steps, and DFT finished it. No distortion of lower symmetry was looked for, except any that an order of spins or orbitals brings, so the crystal may be unstable against one.", "The values with spin–orbit coupling rest on a further run, with no atom moved and the spins started along c. All the others leave it out.", "The hull is built from a list of measured and predicted phases of these elements, in the same method. Most of those were relaxed by a learned potential and then loosely by DFT, which in a few left the potential's cell as it was.", "In our tests the cohesive energies of 22 transition metals missed by 0.4 eV per atom on average, and a compound carries its elements' errors in proportion.", "The states at the Fermi level are averaged over about 0.1 eV.", "A label such as Sn1 counts that element's sites, in the structure's order.", "Our list of phases has no other structure of this formula, so none was compared.", "r²SCAN puts the magnetic metals Cr, Fe and Co too low in energy beside many of their compounds, so one that has been made can seem unstable, most of all where that element is among its competing phases. In our tests, the formation energies of CoSb, Co₂P, Zr₂Co, HfCo₂, FeGe, FeSi and Cr₃Si lay about 0.1 to 0.2 eV per atom above measured ones, but those of Pt's alloys with Cr or Fe (CrPt₃, FePt, FePt₃ and Fe₃Pt) lay about as far below. r²SCAN puts grey tin, the reference for Sn, about 0.1 eV per atom too far below white tin, the metal (against the real difference in Mehl et al., arXiv:2010.07168). So a metal's formation energy can be about 0.1 eV too high for each Sn atom, as our fit to measured intermetallics also finds, with a wide scatter. That changes its energy above the hull only where elemental Sn is a competing phase.", "r²SCAN can choose the wrong magnetic order in a metal."], "caution": "Some of these results are doubtful; see the notes after them.", "structure": {"cell": {"a": 9.516}, "sites": [["Gd", "6c", 0.25, 0, 0.5], ["Co", "8e", 0.25, 0.25, 0.25], ["Sn", "2a", 0, 0, 0], ["Sn", "24k", 0, 0.1579, 0.3036]], "relaxed_in": "r²SCAN", "before_relaxation": {"source": "a calculated one from the Materials Project", "space_group": "Pm-3n", "cell": {"a": 9.938}, "sites": [["Gd", "6c", 0.25, 0, 0.5], ["Co", "8e", 0.25, 0.25, 0.25], ["Sn", "2a", 0, 0, 0], ["Sn", "24k", 0, 0.1572, 0.3037]]}}, "values": {"formation_energy_eV_per_atom": -0.248, "energy_above_hull_meV_per_atom": 31, "cohesive_energy_eV_per_atom": 3.92, "band_gap_eV": 0.0, "states_at_fermi_level_per_eV_per_atom": 0.36, "unenhanced_sommerfeld_coefficient_mJ_per_K2_per_mol_of_atoms": 0.85, "density_g_per_cm3": 8.68, "volume_Å3_per_atom": 21.54, "magnetic_order": "antiferromagnetic", "kind_of_order_is_decided_in_this_method": false, "net_moment_μB_per_formula_unit": 0.0, "formation_energy_with_spin_orbit_eV_per_atom": -0.247, "band_gap_with_spin_orbit_eV": 0.0, "states_at_fermi_level_with_spin_orbit_per_eV_per_atom": 0.35, "dimensions_of_bonding": 3, "is_polar": false, "nearest_neighbours_Å": {"Co–Sn": 2.59, "Sn–Sn": 3.0, "Gd–Sn": 3.3}, "neighbours": {"Gd": "12 Sn (4 at 3.30 and 8 at 3.38 Å) and 4 Co at 3.36 Å", "Co": "6 Sn at 2.59 Å and 3 Gd at 3.36 Å", "Sn1": "12 Sn at 3.26 Å [icosahedron]", "Sn2": "2 Co at 2.59 Å (134° apart), 4 Sn (1 at 3.00, 2 at 3.17 and 1 at 3.26 Å) and 3 Gd (1 at 3.30 and 2 at 3.38 Å)"}, "lowest_mixture_of_other_formulas": [{"formula": "Gd2Sn5", "space_group": "Pmmn", "share_of_atoms": 0.525, "formation_energy_eV_per_atom": -0.533, "structure_is_by_analogy": true}, {"formula": "Sn", "share_of_atoms": 0.275}, {"formula": "Co", "share_of_atoms": 0.2}], "energy_above_that_mixture_meV_per_atom": 31}, "measured": ["The measured magnetic order of its Gd atoms is antiferromagnetic, by susceptibility and heat capacity, on a single crystal, at low temperature (Pires et al., Journal of Applied Physics, 2006).", "The measured Néel temperature of its Gd atoms is 14.5 K, by susceptibility and heat capacity, on a single crystal (Pires et al., Journal of Applied Physics, 2006).", "A real order can be non-collinear, or repeat over a longer distance than any of the few arrangements that are calculated."], "notes_on_the_results": {"notes": ["The formation energy is relative to ferromagnetic hcp Gd, ferromagnetic fcc Co (lower in r²SCAN than its usual form) and grey Sn.", "The relaxed crystal is itself among the listed phases, one from the Materials Project, and the Materials Project or the COD lists a sample in its space group.", "The magnetic order is undecided, since the lowest states are too close to rank with confidence."]}, "run_times": {"relaxation_and_ground_state": ["The learned potential PET-OMat, first guess at the structure, which DFT may not use (40 atoms): 8 s on 4 vCPUs (Intel Xeon).", "r²SCAN single point, 11 runs (spin-polarised): from 27 s (40 atoms, 3×3×3 k-mesh) to 2.5 min (80 atoms, 32 k-points, light settings) on 16 vCPUs (Intel Xeon), summing to 13 min.", "r²SCAN relaxation, 4 runs (40 atoms, spin-polarised): from 58 s to 2.9 min (both of those: 108 k-points, 3 steps) on 16 vCPUs (Intel Xeon), summing to 7.8 min.", "r²SCAN single point with band energies (40 atoms, 108 k-points, bands at 35 k-points, spin-polarised): 5.3 min on 16 vCPUs (Intel Xeon).", "r²SCAN single point with density of states (40 atoms, 3×3×3 k-mesh, 6×6×6 k-mesh for the density of states, spin-polarised): 1.9 min on 16 vCPUs (Intel Xeon).", "r²SCAN+SOC single point with density of states (40 atoms, 3×3×3 k-mesh, 6×6×6 k-mesh for the density of states): 20 min on 16 vCPUs (Intel Xeon).", "Together these used 13 vCPU-hours."]}}